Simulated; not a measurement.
{"formula": "Ta4Co4Si7", "space_group": "I4/mmm", "property": "orbital make-up of the electronic states", "method": {"name": "r²SCAN, with Löwdin's projections of the states", "program": "our DFT code", "known_error": "In our tests on 61 crystals, our DFT code and VASP agreed within 0.05 eV on a centre and 1 point on a share nine times in ten, but another choice of orbitals often changes a share by 10 to 60% of itself, and typically moves a centre by 0.1 eV, or by 0.3 for an early metal's d and 0.7 for a metal's p."}, "notes": ["Our DFT code projects the states on free atoms' orbitals, made orthogonal by Löwdin's method, and our own script averages over energy, so counts and shares are approximate.", "A shell's centre is the mean energy of the middle 80% of its filled states, over all its element's atoms, and its marks are the means around their 10% and 90% points. Its count includes its share of the bonds, so a formally empty shell has one too.", "Energies are from the Fermi level, and states are counted down to −12 eV, or −17 for Ta 5d and Si 3p. A shell may have gaps between its marks, so its centre is a mean and needn't be a level. Weight in a distant band can pull a mark far out, and the centre too.", "Densities of states are of both spins, and are converged to about 5%, except beside narrow peaks and in dips. Those at the Fermi level are averaged over about 0.1 eV, so beside a steep edge they take in its tail.", "The rest of the states lies in shells that aren't named, such as most elements' outer s, or in no orbital, as between the atoms. Most metals' empty p shells aren't projected on, so their neighbours' counts and shares take in part of that weight.", "These states are calculated without spin–orbit coupling, which would split Ta 5d."], "caution": "The crystal's structure or ground state is in some doubt; see the notes after the results.", "values": {"filled_shells": {"Ta 5d": {"electrons_per_atom": 4.3, "centre_eV": -3.09, "lower_mark_eV": -7.3, "upper_mark_eV": -0.6}, "Co 3d": {"electrons_per_atom": 8.1, "centre_eV": -2.45, "lower_mark_eV": -4.9, "upper_mark_eV": -0.8}, "Si 3p": {"electrons_per_atom": 2.9, "centre_eV": -4.85, "lower_mark_eV": -9.2, "upper_mark_eV": -1.9}}, "states_at_the_fermi_level_per_eV_per_atom": 0.43, "mean_states_per_eV_per_atom_in_ranges_from_the_fermi_level": {"−1.5 to 0 eV": 0.7, "−0.3 to 0 eV": 0.53, "0 to 0.3 eV": 0.35, "0 to 1.5 eV": 0.39}, "shares_at_the_fermi_level_percent": {"Ta 5d": 43, "Co 3d": 38, "Si 3p": 13, "the rest": 7}, "states_at_the_fermi_level_per_eV_per_atom_of_its_element": {"Ta 5d": 0.69, "Co 3d": 0.61, "Si 3p": 0.12}}, "structure": {"cell": {"a": 12.452, "c": 4.933}, "sites": [["Ta", "8h", 0.3663, 0.3663, 0], ["Ta", "8i", 0.1905, 0, 0], ["Co", "16k", 0.1489, 0.6489, 0.25], ["Si", "4e", 0, 0, 0.2509], ["Si", "8h", 0.2092, 0.2092, 0], ["Si", "8i", 0.4055, 0, 0], ["Si", "8j", 0.2007, 0.5, 0]], "relaxed_in": "r²SCAN", "starting_structure": "a calculated one from the Materials Project"}, "ground_state": {"method": "r²SCAN", "program": "our DFT code", "energy_above_hull_meV_per_atom": 0, "magnetic_order": "antiferromagnetic", "kind_of_order_is_decided_in_this_method": false}, "notes_on_the_results": {"notes": ["Within 1.5 eV of the Fermi level the density of states, per eV and atom and averaged over about 0.1 eV, is highest (1.09) at −1.20 eV. Within 1.5 eV of the Fermi level it is lowest (0.32) at +0.25 eV.", "The remaining notes are on the crystal's structure and ground state.", "The magnetic order is undecided, since the lowest states are too close to rank with confidence. DFT often gives a metal weak moments that the real one lacks, so this one's may not be real."]}, "run_times": {"this_property": ["Our DFT code, r²SCAN single point with density of states (30 atoms, 8×8×8 k-mesh, 14×14×14 k-mesh for the density of states, spin-polarised): 10 min on 16 vCPUs (AMD EPYC)."]}}